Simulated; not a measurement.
{"formula": "HfTaMo6", "space_group": "Amm2", "property": "relaxed structure and formation energy", "method": {"name": "r²SCAN", "program": "dft", "known_error": "On alloys and other crystals with few anions or none in our tests, it missed measured formation enthalpies by 0.05 eV per atom and volumes by 1.5% on average. Its competing phases and elements may have used any of our builds. Put on one zero, their energies agreed within 0.13 meV per atom in nine of ten, but about one magnetic run in fifty ended in another state."}, "notes": ["A learned potential took the relaxation's first steps, and DFT finished it. No distortion of lower symmetry was looked for, except any that an order of spins or orbitals brings, so the crystal may be unstable against one.", "The values with spin–orbit coupling rest on a further run, with no atom moved. All the others leave it out.", "The hull is built from a list of measured and predicted phases of these elements, in the same method. Most of those were relaxed by a learned potential and then loosely by DFT, which in a few left the potential's cell as it was.", "In our tests the cohesive energies of 22 transition metals missed by 0.4 eV per atom on average, and a compound carries its elements' errors in proportion.", "The states at the Fermi level are averaged over about 0.1 eV.", "A label such as Mo1 counts that element's sites, in the structure's order.", "The formation energy is relative to hcp Hf, bcc Ta and bcc Mo.", "Our list of phases has no other structure of this formula, so none was compared."], "structure": {"cell": {"a": 4.512, "b": 6.412, "c": 9.065}, "sites": [["Hf", "2a", 0, 0, 0], ["Ta", "2b", 0.5, 0, 0.2478], ["Mo", "2a", 0, 0, 0.4977], ["Mo", "2b", 0.5, 0, 0.7495], ["Mo", "4d", 0, 0.2465, 0.7491], ["Mo", "4e", 0.5, 0.243, 0.4988]], "relaxed_in": "r²SCAN", "before_relaxation": {"source": "a calculated one from the Alexandria database", "space_group": "Amm2", "cell": {"a": 4.532, "b": 6.44, "c": 9.098}, "sites": [["Hf", "2a", 0, 0, 0], ["Ta", "2b", 0.5, 0, 0.2482], ["Mo", "2a", 0, 0, 0.4983], ["Mo", "2b", 0.5, 0, 0.7494], ["Mo", "4d", 0, 0.2468, 0.7492], ["Mo", "4e", 0.5, 0.243, 0.4991]]}}, "values": {"formation_energy_eV_per_atom": -0.071, "energy_above_hull_meV_per_atom": 63, "cohesive_energy_eV_per_atom": 6.08, "band_gap_eV": 0.0, "states_at_fermi_level_per_eV_per_atom": 0.53, "unenhanced_sommerfeld_coefficient_mJ_per_K2_per_mol_of_atoms": 1.24, "density_g_per_cm3": 11.84, "volume_Å3_per_atom": 16.39, "magnetic_order": "none", "formation_energy_with_spin_orbit_eV_per_atom": -0.076, "band_gap_with_spin_orbit_eV": 0.0, "states_at_fermi_level_with_spin_orbit_per_eV_per_atom": 0.53, "dimensions_of_bonding": 3, "is_polar": true, "nearest_neighbours_Å": {"Mo–Mo": 2.74, "Ta–Mo": 2.76, "Hf–Mo": 2.77}, "neighbours": {"Hf": "12 Mo (8 at 2.77 to 2.79 and 4 at 3.20 to 3.21 Å) and 2 Ta at 3.18 Å", "Ta": "12 Mo (8 at 2.76 to 2.79 and 4 at 3.20 to 3.21 Å) and 2 Hf at 3.18 Å", "Mo1": "10 Mo (8 at 2.74 to 2.78 and 2 at 3.21 Å), 2 Ta at 3.20 Å and 2 Hf at 3.21 Å", "Mo2": "10 Mo (8 at 2.75 to 2.80 and 2 at 3.21 Å), 2 Hf at 3.20 Å and 2 Ta at 3.21 Å", "Mo3": "10 Mo (4 at 2.75 to 2.78 and 6 at 3.16 to 3.25 Å), 2 Hf at 2.77 and 2.78 Å and 2 Ta at 2.78 Å", "Mo4": "10 Mo at 2.74 to 3.30 Å, 2 Ta at 2.76 and 2.79 Å and 2 Hf at 2.79 Å"}, "lowest_mixture_of_other_formulas": [{"formula": "TaMo4", "space_group": "I4/mmm", "share_of_atoms": 0.625, "formation_energy_eV_per_atom": -0.115, "structure_is_from": "Alexandria"}, {"formula": "HfMo2", "space_group": "Fd-3m", "share_of_atoms": 0.375, "formation_energy_eV_per_atom": -0.166, "structure_is_from": "the Materials Project"}], "energy_above_that_mixture_meV_per_atom": 63}, "notes_on_the_results": {"notes": ["No lower state came from starting with parallel spins."]}, "run_times": {"relaxation_and_ground_state": ["The learned potential PET-MAD, first guess at the structure, which DFT may not use (8 atoms): 13 s on 4 vCPUs (AMD EPYC).", "r²SCAN single point, 5 runs (8 atoms): from 12 s (240 k-points, light settings) to 29 s (672 k-points) on 4 vCPUs (AMD EPYC), summing to 97 s.", "r²SCAN relaxation, 2 runs (8 atoms): 12 s (256 k-points, 6 steps) and 17 s (672 k-points, 5 steps) on 16 vCPUs (AMD EPYC).", "r²SCAN single point with band energies (8 atoms, 360 k-points, bands at 275 k-points): 17 s on 16 vCPUs (AMD EPYC).", "r²SCAN single point with density of states (8 atoms, 216 k-points, 1,728-point k-mesh for the density of states): 13 s on 16 vCPUs (AMD EPYC).", "r²SCAN+SOC single point with density of states (8 atoms, 216 k-points, 1,728-point k-mesh for the density of states): 43 s on 16 vCPUs (AMD EPYC).", "Together these used 35 vCPU-minutes."]}}